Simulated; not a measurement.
{"formula": "Mg2HgS3", "space_group": "Fdd2", "property": "point defect", "of": {"defect": "Li on Hg's site"}, "method": {"name": "DD-RSH-CAM supercell at one k-point, with the atoms held where r²SCAN left them after a search in PBEsol, and corrected for its size", "program": "VASP 6.6.1, with our DFT code for the band gap and the permittivities, and pydefect 0.10.1 for the correction", "known_error": "Four deep acceptors' levels were 0.4 to 1.2 eV deeper than measured."}, "notes": ["Charges from +1 to −1 were calculated, in a supercell of 72 atoms whose images lie 11.5 Å apart. There, at one mean-value k-point, away from Γ, VASP relaxed ten defect structures with PBEsol, and then, with r²SCAN, the best at each charge that the defect held. A relaxation stops, often at its first step in the second functional, once it is predicted to gain under 4 meV more in the first or 8 meV in the second, and that gain is counted. One that runs out of steps may have up to 50 meV left. The size correction (after Kumagai and Oba) uses a static permittivity of 9.1 to 9.9 by axis.", "VASP then ran DD-RSH-CAM on three of the defect's structures and on the perfect cell, with the atoms held. Those are the states that were stable in r²SCAN or might become so, and the hybrid hasn't tested any other charge. The valence-band top is the perfect cell's highest level, moved by r²SCAN's step from its k-point to the true top, and the gap of 3.5 eV is DD-RSH-CAM's by our DFT code. These values leave out spin–orbit coupling, which hardly changes the ground state's gap. DD-RSH-CAM's share of exact exchange falls from 100% at short range to 21% at long range, which is the inverse of the crystal's electronic permittivity, and is half way between at 0.4 Å.", "This Li has no valence electron left to give once the defect's charge is −1, so at +1 the further holes are on the host's atoms. Only the nearest neighbours are listed, so longer bonds may be left out.", "The remaining notes are on the crystal's structure and ground state.", "The gap in r²SCAN is typically 20 to 30% too narrow, by our tests."], "structure": {"cell": {"a": 8.116, "b": 24.353, "c": 11.504}, "sites": [["Mg", "8a", 0, 0, 0], ["Mg", "8a", 0, 0, 0.4986], ["Mg", "16b", 0.0015, 0.1657, 0.4978], ["Hg", "16b", 0.0004, 0.3312, 0.4989], ["S", "16b", 0, 0.2455, 0.3684], ["S", "16b", 0.0102, 0.0811, 0.875], ["S", "16b", 0.0092, 0.4173, 0.8775]], "relaxed_in": "r²SCAN", "starting_structure": "a calculated one from the Alexandria database"}, "values": {"host_band_gap_eV": 3.49, "stable_charges": [1, -1], "transition_levels": [{"charges": "+1/-1", "above_valence_band_eV": 1.22, "below_conduction_band_eV": 2.27}]}, "ground_state": {"method": "r²SCAN", "program": "our DFT code", "energy_above_hull_meV_per_atom": 34, "magnetic_order": "none"}, "notes_on_the_results": {"notes": ["As the Fermi level rises through the gap, the defect's charge goes from +1 to −1. (+1/−1) lies 1.22 eV above the valence-band top and 2.27 eV below the conduction-band bottom. It takes more than one electron at once (negative U), and there the charge 0 lies 0.55 eV higher.", "Counting from the valence-band top, the study from r²SCAN's energies, in HSE06's gap of 2.7 eV, has (+1/0) at 0.61 eV; (0/−1) at 0.66 eV. That puts (+1/0) 2.14 eV and (0/−1) 2.09 eV below HSE06's conduction-band bottom. That study's energy at a charge of 0 isn't plain r²SCAN's, whose self-interaction tends to spread a carrier. The trapped hole's energy is taken from its orbital, as calculated in the same structure without that carrier.", "At a charge of −1, it has 4 S at 2.47 Å, where Hg had 4 S at 2.57 Å. At a charge of +1, it has 4 S at 2.35 to 2.47 Å, where Hg had 4 S at 2.57 Å, and lies 0.4 Å off the site, and 2 S atoms have moved 0.9 to 1.1 Å off their sites, and two S have formed a bond of 2.11 Å.", "With self-interaction taken out, the study in r²SCAN traps a hole 0.66 eV from the valence-band top, at a charge of 0. Methods can differ by half an eV or more on such a carrier, even on one structure."]}, "run_times": {"this_property": ["Our DFT code, r²SCAN DFPT permittivity and Born charges with their ground state (24 atoms, 32 k-points, further k-points of its own for the field's response): 2.0 min on 16 vCPUs (AMD EPYC).", "Our DFT code, RPA@r²SCAN dielectric matrix at one q-point with its ground state (24 atoms, 2 k-points, 2,371 empty bands, 100 eV screening cutoff): 3.1 min on 16 vCPUs (AMD EPYC).", "Our DFT code, DD-RSH-CAM single point (24 atoms, 25 k-points): 3.0 min on 32 vCPUs (AMD EPYC).", "Our DFT code, r²SCAN single point (24 atoms, 25 k-points): 18 s on 4 vCPUs (AMD EPYC).", "Our DFT code, HSE06 single point (24 atoms, 25 k-points): 1.7 min on 32 vCPUs (AMD EPYC).", "Our DFT code, r²SCAN single point with band energies (24 atoms, 32 k-points, bands at 4 k-points): 32 s on 4 vCPUs (AMD EPYC).", "Our DFT code, r²SCAN DFPT Γ-point phonons, permittivity and Born charges with their ground state (24 atoms, 32 k-points, further k-points of its own for the field's response): 3.4 min on 16 vCPUs (AMD EPYC).", "pydefect, finite-size charge corrections, 18 runs: 2 to 6 s each on 4 vCPUs (AMD EPYC), summing to 55 s.", "Its runs, timed or not, include those on the perfect crystal, and the semilocal search for the defect's structures."]}}